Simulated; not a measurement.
{"guest": "Pd", "face": "Al(111)", "about": "Pd in place of Al, from the face inwards. That bears on whether it gathers at the face of a growing film of Al, or is buried in it.", "method": "Plane-wave PAW DFT in VASP 6.6.1, with its usual datasets at 450 eV. rev-vdW-DF2 made the structures, from the proposals of the learned potential PET-MAD. RPBE, BEEF-vdW and r²SCAN+rVV10 are single points on those, with all lengths scaled to each one's own lattice. The face is an ideal one, in a small cell with no other defect, and energies are electronic unless they say otherwise. The slab is Al42, 11.7 Å thick with its lowest 14 atoms held, in a cell of 0.49 nm² by 25.2 Å. Its k-mesh is 3×3 for structures and 7×7 for energies, which are extrapolated from a Gaussian smearing of 0.2 eV, and have a dipole correction. The slab's runs have no spin, and each state was tested for a magnet from one start in rev-vdW-DF2. Against rev-vdW-DF2's, lengths are +0.6% in RPBE, -0.4% in BEEF-vdW, -1.3% in r²SCAN+rVV10. The guest is counted from solid Pd, and the atom that it replaces from solid Al.", "search": "One Al atom was replaced in each of 3 of its planes. At each site, PET-MAD relaxed 32 starts up to 1.5 Å off the site, and DFT the lowest one or two that stayed within 2.4 Å of it and left the other atoms on theirs. Any structure in which whole planes of the film had slid was set aside, even if lower, since these values are for the unfaulted film. The guest may be lower between the atoms, on top of the face, or where a neighbour has filled the site, none of which is sought here, and nor is any barrier.", "known_errors": ["Our check against measurements, mostly quoted ones, had only lone atoms in pure metals, with no halogen and only two on a lattice site. It added the interstitials' zero-point energies. For the deepest H's energy against the enthalpy of solution in the bulk, in 14 cases (H), rev-vdW-DF2 was off by a mean 0.11 eV (24% of their mean size), and by 21% in the changes between them, which met our mark. The first figure is 42% in RPBE, 52% in BEEF-vdW and 23% in r²SCAN+rVV10. For the face's state against the deepest, beside the enthalpy of segregation, in 15 cases (C, S, Si and H), rev-vdW-DF2 was off by a mean 0.29 eV (23% of their mean size), and by 56% in the changes between them, which missed our mark. The first figure is 25% in RPBE, 25% in BEEF-vdW and 30% in r²SCAN+rVV10. Those on a lattice site were off by 0.70 eV (50%) and 0.75 eV (79%), against measurements that we had marked beforehand as weak.", "In random samples, the differences between a case's states and tops moved by a mean 0.01 eV (1% of their mean size) and at most 0.10 eV, in 174 cases, with two more k-points each way in rev-vdW-DF2. Lone atoms' formation energies then moved by a mean 0.01 eV (1% of their mean size) and at most 0.14 eV, in 171 cases. The Bader charges' grid wasn't tested.", "Our DFT code, a second code with its own datasets, differed on the energies between states and tops by a mean 0.02 eV (1% of their mean size) and at most 0.14 eV, in 122 cases, and in r²SCAN+rVV10 by a mean 0.02 eV (1% of their mean size) and at most 0.15 eV, in 122 cases. It didn't repeat the formation energies.", "On lattice sites, a larger slab moved those differences in rev-vdW-DF2 by a mean 0.11 eV (13% of their mean size) and at most 0.53 eV, in 18 cases, and the formation energies by a mean 0.09 eV (5% of their mean size) and at most 0.59 eV, in 20 cases.", "Between the atoms, a larger slab moved those differences in rev-vdW-DF2 by a mean 0.08 eV (4% of their mean size) and at most 0.37 eV, in 9 cases, and the formation energies by a mean 0.05 eV (4% of their mean size) and at most 0.20 eV, in 9 cases.", "With three times the starts, on the same potential, 1 of 119 states and 1 of 15 tops were new or over 0.05 eV lower."], "sites": [{"site_under_the_outermost_atoms_Å": 0.0, "the_guest_lies": "in the site", "formation_energy_eV": {"rev-vdW-DF2": -1.42, "RPBE": -1.49, "BEEF-vdW": -1.46, "r²SCAN+rVV10": -1.49, "range": "0.07 eV, 5% of their mean size", "signs": "agree"}, "energy_over_that_at_4.7_Å_eV": {"rev-vdW-DF2": 0.03, "RPBE": -0.04, "BEEF-vdW": -0.06, "r²SCAN+rVV10": -0.06, "range": "0.09 eV, of values near zero", "signs": "too near zero to tell"}, "in_rev-vdW-DF2": {"move_off_the_site_Å": 0.29, "height_over_the_clean_face's_outermost_atoms_Å": -0.29, "nearest_neighbours_Å": {"Al": [2.62, 2.62, 2.62, 2.83, 2.83, 2.83, 2.83, 2.83, 2.84]}, "bader_charge_e": -1.72, "largest_move_of_a_film_atom_Å": 0.11, "it_and_its_neighbours_Å": "Pd 0.00 0.00 -0.29; Al 1.10 1.22 -2.34; Al -1.60 0.34 -2.34; Al 0.51 -1.56 -2.34; Al 0.53 2.76 0.03; Al 2.12 -1.84 0.03; Al -2.66 -0.92 0.03; Al 2.66 0.91 0.05; Al -2.12 1.85 0.05; Al -0.55 -2.76 0.05"}}, {"site_under_the_outermost_atoms_Å": 2.4, "the_guest_lies": "in the site", "formation_energy_eV": {"rev-vdW-DF2": -1.39, "RPBE": -1.39, "BEEF-vdW": -1.37, "r²SCAN+rVV10": -1.41, "range": "0.04 eV, 3% of their mean size", "signs": "agree"}, "energy_over_that_at_4.7_Å_eV": {"rev-vdW-DF2": 0.06, "RPBE": 0.05, "BEEF-vdW": 0.03, "r²SCAN+rVV10": 0.02, "range": "0.04 eV, of values near zero", "signs": "too near zero to tell"}, "in_rev-vdW-DF2": {"move_off_the_site_Å": 0.01, "height_over_the_clean_face's_outermost_atoms_Å": -2.4, "nearest_neighbours_Å": {"Al": [2.8, 2.8, 2.8, 2.82, 2.82, 2.82, 2.82, 2.82, 2.82, 2.9, 2.9, 2.91]}, "bader_charge_e": -1.57, "largest_move_of_a_film_atom_Å": 0.07, "it_and_its_neighbours_Å": "Pd 0.00 0.00 -2.40; Al 0.52 -1.54 -4.68; Al -1.60 0.33 -4.68; Al 1.08 1.22 -4.68; Al -2.65 -0.94 -2.36; Al 0.52 2.77 -2.37; Al -2.13 1.84 -2.34; Al 2.14 -1.83 -2.37; Al -0.53 -2.77 -2.34; Al 2.67 0.92 -2.34; Al -1.05 -1.19 0.02; Al -0.50 1.52 0.02; Al 1.57 -0.32 0.02"}}, {"site_under_the_outermost_atoms_Å": 4.7, "the_guest_lies": "in the site", "formation_energy_eV": {"rev-vdW-DF2": -1.45, "RPBE": -1.45, "BEEF-vdW": -1.4, "r²SCAN+rVV10": -1.44, "range": "0.05 eV, 3% of their mean size", "signs": "agree"}, "in_rev-vdW-DF2": {"move_off_the_site_Å": 0.11, "height_over_the_clean_face's_outermost_atoms_Å": -4.81, "nearest_neighbours_Å": {"Al": [2.8, 2.8, 2.8, 2.81, 2.81, 2.81, 2.83, 2.83, 2.84, 2.84, 2.84, 2.84]}, "bader_charge_e": -1.63, "largest_move_of_a_film_atom_Å": 0.17, "it_and_its_neighbours_Å": "Pd 0.00 0.00 -4.81; Al 1.60 -0.33 -2.54; Al -0.52 1.55 -2.54; Al -1.09 -1.22 -2.54; Al -1.60 0.32 -7.10; Al 1.08 1.23 -7.10; Al 0.52 -1.55 -7.10; Al 2.68 0.92 -4.77; Al -2.14 1.86 -4.77; Al -0.54 -2.78 -4.77; Al 2.14 -1.87 -4.78; Al 0.55 2.78 -4.78; Al -2.69 -0.92 -4.78"}}], "run_times": ["rev-vdW-DF2 single points on a crystal at several volumes in VASP, 2 runs (1 atoms): 364 to 374 s each on 16 vCPUs (AMD EPYC).", "RPBE single points on a crystal at several volumes in VASP, 2 runs (1 atoms): 19 to 25 s each on 16 vCPUs (AMD EPYC).", "BEEF-vdW single points on a crystal at several volumes in VASP, 2 runs (1 atoms): 225 to 347 s each on 16 vCPUs (AMD EPYC, Intel Xeon).", "r²SCAN+rVV10 single points on a crystal at several volumes in VASP, 2 runs (1 atoms): 84 to 100 s each on 16 vCPUs (AMD EPYC).", "a search with the learned potential PET-MAD, 4 runs (42 atoms): 40 to 55 s each on 16 vCPUs (AMD EPYC).", "rev-vdW-DF2 relaxation of a slab in VASP, with the learned potential PET-MAD choosing the steps, 5 runs (42 atoms): 143 to 358 s each on 16 vCPUs (AMD EPYC, Intel Xeon).", "rev-vdW-DF2 single point on a slab in VASP, with Bader's charges by critic2, 4 runs (42 atoms): 274 to 492 s each on 16 vCPUs (AMD EPYC, Intel Xeon).", "RPBE, BEEF-vdW and r²SCAN+rVV10 single points on a slab in VASP, 4 runs (42 atoms): 1,180 to 1,482 s each on 16 vCPUs (AMD EPYC, Intel Xeon).", "rev-vdW-DF2 test for spin in VASP, 4 runs (42 atoms): 328 to 507 s each on 16 vCPUs (AMD EPYC)."]}